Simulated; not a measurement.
{"formula": "LiSr6Ru2O12", "space_group": "C2/m", "property": "band gap", "method": {"name": "HSE06, without phonons or spin–orbit coupling", "program": "dft", "known_error": "In our one test on a magnet of a 4d or 5d metal HSE06's gap was about 2 eV wider than the measured one, and in 44 magnetic insulators of 3d metals it missed by 0.7 eV on average."}, "notes": ["The remaining notes are on the crystal's structure and ground state.", "Without a U, r²SCAN can turn an insulating oxide or halide with moments into a metal.", "r²SCAN can give a metal moments that are too large, or that the real one lacks, and can choose the wrong order."], "caution": "Some of these results are doubtful; see the notes after them.", "structure": {"cell": {"a": 16.307, "b": 5.451, "c": 6.974, "beta": 112.91}, "sites": [["Li", "2a", 0, 0, 0], ["Sr", "4i", 0.1105, 0, 0.7151], ["Sr", "4i", 0.2057, 0, 0.2938], ["Sr", "4i", 0.4512, 0, 0.7083], ["Ru", "4i", 0.336, 0, 0.9992], ["O", "4e", 0.25, 0.25, 0], ["O", "4i", 0.0598, 0, 0.3495], ["O", "4i", 0.2828, 0, 0.6859], ["O", "4i", 0.3864, 0, 0.3095], ["O", "8j", 0.0855, 0.2566, 0.0026]], "relaxed_in": "r²SCAN", "starting_structure": "a guess, made by putting other elements into another crystal's structure, and relaxing or resizing it with learned potentials"}, "values": {"band_gap_eV": 0.15, "gap_type": null, "least_direct_gap_eV": null}, "ground_state": {"method": "r²SCAN", "program": "dft", "energy_above_hull_meV_per_atom": 18, "band_gap_eV": 0.0, "magnetic_order": "antiferromagnetic"}, "notes_on_the_results": {"notes": ["Whether the gap is direct is left open, since the calculated cell, of 42 atoms, is nearly 6 copies of a smaller one, whose bands it folds together.", "HSE06 can hold up moments and open a false gap in a compound of a 4d or 5d metal that is really a metal, as many ruthenates and molybdates are.", "The remaining notes are on the crystal's structure and ground state.", "The ground state's Fermi level lies about 0.3 eV below a gap of about 0.8 eV, with 2 holes between them for every 42 atoms.", "The ground state leaves out spin–orbit coupling, which is strong on Ru, and can change or remove the moments, and with them the order and any gap."]}, "run_times": {"this_property": ["HSE06 single point with band energies, 3 runs (42 atoms, 32 k-points, spin-polarised): from 3.3 min (bands at 5 k-points) to 5.2 min (bands at 9 k-points) on 32 vCPUs (Intel Xeon), summing to 12 min.", "PBEsol+U single point, 6 runs (42 atoms, 9 k-points, spin-polarised): 25 to 52 s each on 4 vCPUs (Intel Xeon), summing to 4.0 min.", "PBEsol+U search for the lowest filling of the orbitals (42 atoms, 9 k-points, spin-polarised, light settings): 4.4 min on 4 vCPUs (Intel Xeon).", "Together these used 7.2 vCPU-hours."]}}